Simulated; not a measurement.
{"formula": "FeNi5Pd6", "space_group": "P2/m", "property": "relaxed structure and formation energy", "method": {"name": "r²SCAN", "program": "dft", "known_error": "On magnetic metals in our tests, it missed measured formation enthalpies by 0.08 eV per atom and volumes by 2% on average. Its competing phases and elements may have used any of our builds. Put on one zero, their energies agreed within 0.13 meV per atom in nine of ten, but about one magnetic run in fifty ended in another state."}, "notes": ["A learned potential took the relaxation's first steps, and DFT finished it. No distortion of lower symmetry was looked for, except any that an order of spins or orbitals brings, so the crystal may be unstable against one.", "The hull is built from a list of measured and predicted phases of these elements, in the same method. Most of those were relaxed by a learned potential and then loosely by DFT, which in a few left the potential's cell as it was.", "In our tests the cohesive energies of 22 transition metals missed by 0.4 eV per atom on average, and a compound carries its elements' errors in proportion.", "The states at the Fermi level are averaged over about 0.1 eV.", "A label such as Ni1 counts that element's sites, in the structure's order.", "The formation energy is relative to ferromagnetic bcc Fe, ferromagnetic fcc Ni and fcc Pd (ferromagnetic in r²SCAN, unlike the real metal; the moments lower that metal by about 10 meV per Pd atom).", "Our list of phases has no other structure of this formula, so none was compared.", "r²SCAN puts the magnetic metals Cr, Fe and Co too low in energy beside many of their compounds, so one that has been made can seem unstable, most of all where that element is among its competing phases. In our tests, the formation energies of CoSb, Co₂P, Zr₂Co, HfCo₂, FeGe, FeSi and Cr₃Si lay about 0.1 to 0.2 eV per atom above measured ones, but those of Pt's alloys with Cr or Fe (CrPt₃, FePt, FePt₃ and Fe₃Pt) lay about as far below.", "r²SCAN can give a metal moments that are too large, or that the real one lacks, and can choose the wrong order."], "caution": "Some of these results are doubtful; see the notes after them.", "structure": {"cell": {"a": 4.484, "b": 5.405, "c": 6.474, "beta": 93.2}, "sites": [["Fe", "1a", 0, 0, 0], ["Ni", "1b", 0, 0.5, 0], ["Ni", "2m", 0.3309, 0, 0.6676], ["Ni", "2n", 0.3301, 0.5, 0.6698], ["Pd", "2j", 0.5, 0.2503, 0], ["Pd", "4o", 0.1684, 0.2506, 0.3339]], "relaxed_in": "r²SCAN", "before_relaxation": {"source": "a calculated one from the Alexandria database", "space_group": "P2/m", "cell": {"a": 4.537, "b": 5.44, "c": 6.532, "beta": 92.81}, "sites": [["Fe", "1a", 0, 0, 0], ["Ni", "1b", 0, 0.5, 0], ["Ni", "2m", 0.3295, 0, 0.6693], ["Ni", "2n", 0.331, 0.5, 0.6702], ["Pd", "2j", 0.5, 0.2505, 0], ["Pd", "4o", 0.1692, 0.2502, 0.3342]]}}, "values": {"formation_energy_eV_per_atom": -0.014, "energy_above_hull_meV_per_atom": 62, "cohesive_energy_eV_per_atom": 4.39, "band_gap_eV": 0.0, "states_at_fermi_level_per_eV_per_atom": 0.97, "unenhanced_sommerfeld_coefficient_mJ_per_K2_per_mol_of_atoms": 2.28, "density_g_per_cm3": 10.47, "volume_Å3_per_atom": 13.06, "magnetic_order": "ferromagnetic", "kind_of_order_is_decided_in_this_method": true, "net_moment_μB_per_formula_unit": 9.65, "dimensions_of_bonding": 3, "is_polar": false, "nearest_neighbours_Å": {"Ni–Pd": 2.61, "Fe–Pd": 2.62}, "neighbours": {"Fe": "8 Pd (4 at 2.62 and 4 at 2.63 Å) and 4 Ni (2 at 2.68 and 2 at 2.70 Å) [cuboctahedron]", "Ni1": "8 Pd at 2.62 Å, 2 Ni at 2.67 Å and 2 Fe at 2.70 Å [cuboctahedron]", "Ni2": "8 Pd at 2.62 Å, 1 Fe at 2.68 Å and 3 Ni (2 at 2.70 and 1 at 2.72 Å) [cuboctahedron]", "Ni3": "8 Pd (4 at 2.61, 2 at 2.62 and 2 at 2.63 Å) and 4 Ni (1 at 2.67, 2 at 2.70 and 1 at 2.74 Å) [cuboctahedron]", "Pd1": "6 Ni (2 at 2.61 and 4 at 2.62 Å), 2 Fe at 2.62 Å and 4 Pd (2 at 2.69, 1 at 2.70 and 1 at 2.71 Å) [cuboctahedron]", "Pd2": "7 Ni (1 at 2.61, 5 at 2.62 and 1 at 2.63 Å), 1 Fe at 2.63 Å and 4 Pd (1 at 2.69, 2 at 2.70 and 1 at 2.71 Å) [cuboctahedron]"}, "lowest_mixture_of_other_formulas": [{"formula": "FeNi2Pd6", "space_group": "Fmmm", "share_of_atoms": 0.75, "formation_energy_eV_per_atom": -0.102, "structure_is_from": "OQMD"}, {"formula": "Ni", "share_of_atoms": 0.25}], "energy_above_that_mixture_meV_per_atom": 62}, "notes_on_the_results": {"notes": ["A non-collinear magnetic order, of which none was calculated, is likely to be lower."]}, "run_times": {"relaxation_and_ground_state": ["The learned potential PET-OMat, first guess at the structure, which DFT may not use (12 atoms): 16 s on 4 vCPUs (Intel Xeon).", "r²SCAN single point, 2 runs (12 atoms): 23 s (280 k-points, light settings) and 38 s (60 k-points, spin-polarised) on 4 vCPUs.", "r²SCAN single point, 12 runs (spin-polarised): from 10 s (12 atoms, 280 k-points, light settings) to 2.0 min (48 atoms, 72 k-points, light settings) on 16 vCPUs, summing to 9.2 min.", "r²SCAN relaxation, 3 runs (spin-polarised): from 37 s (12 atoms, 252 k-points, 7 steps) to 81 s (24 atoms, 120 k-points, 6 steps) on 16 vCPUs (AMD EPYC), summing to 3.2 min.", "r²SCAN single point, 3 runs (24 atoms, 144 k-points, spin-polarised, light settings): 47 to 81 s each on 16 vCPUs (AMD EPYC), summing to 3.3 min.", "r²SCAN single point with band energies, 2 runs (12 atoms, 550 k-points, spin-polarised): 61 s (bands at 204 k-points) and 65 s (bands at 203 k-points) on 16 vCPUs (AMD EPYC).", "Together these used 4.9 vCPU-hours."]}}